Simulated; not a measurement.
{"formula": "Sr3Ag4In4", "space_group": "Immm", "property": "electric field gradients and quadrupole couplings", "method": {"name": "r²SCAN", "program": "dft", "known_error": "In our tests on 74 crystals, 83 quadrupole couplings of various elements lay typically 10% from the measured ones, and within 25% four times in five, though small ones can be far off."}, "notes": ["The gradients are for atoms at rest. Vzz is the tensor's principal value of largest size. A coupling is the size of eQVzz/h, for the isotope's tabulated quadrupole moment Q (Stone, IAEA, INDC(NDS)-0833, 2021). A site's number counts its element's sites in the structure's order.", "Spin–orbit coupling is left out, which can move the gradients at and beside In. In our tests it moved some heavy elements' by next to nothing, and Bi's in Bi₂Se₃ by over half."], "caution": "Some of these results are doubtful; see the notes after them.", "structure": {"cell": {"a": 4.327, "b": 4.708, "c": 29.553}, "sites": [["Sr", "2a", 0, 0, 0], ["Sr", "4j", 0.5, 0, 0.3517], ["Ag", "4i", 0, 0, 0.4527], ["Ag", "4j", 0.5, 0, 0.1899], ["In", "4i", 0, 0, 0.2525], ["In", "4j", 0.5, 0, 0.096]], "relaxed_in": "r²SCAN", "starting_structure": "a calculated one from the Alexandria database"}, "values": {"sites": {"Sr1": {"Vzz_1e21_V_per_m2": 3.79, "asymmetry": 0.65, "isotope": "87Sr", "quadrupole_coupling_size_MHz": 27.9, "highest_NQR_line_MHz": 4.49}, "Sr2": {"Vzz_1e21_V_per_m2": 2.61, "asymmetry": 0.22, "isotope": "87Sr", "quadrupole_coupling_size_MHz": 19.2, "highest_NQR_line_MHz": 3.19}, "Ag1": {"Vzz_1e21_V_per_m2": 10.7, "asymmetry": 0.11}, "Ag2": {"Vzz_1e21_V_per_m2": -3.88, "asymmetry": 0.52}, "In1": {"Vzz_1e21_V_per_m2": -7.61, "asymmetry": 0.62, "Vzz_axis": "along c", "isotope": "115In", "quadrupole_coupling_size_MHz": 142, "highest_NQR_line_MHz": 22.9}, "In2": {"Vzz_1e21_V_per_m2": 13.4, "asymmetry": 0.72, "Vzz_axis": "along a", "isotope": "115In", "quadrupole_coupling_size_MHz": 250, "highest_NQR_line_MHz": 39.9}}}, "ground_state": {"method": "r²SCAN", "program": "dft", "energy_above_hull_meV_per_atom": 63, "magnetic_order": "none"}, "notes_on_the_results": {"notes": ["By Löwdin's projections, In1's p orbital along the axis of Vzz holds 0.90 electrons, and the two across it 0.69 each on average; In2's p orbital along the axis of Vzz holds 0.72 electrons, and the two across it 0.87 each on average. These counts move charge from anions to cations, so they compare only between sites with like neighbours, and to about 0.03 electron. In our tests such counts followed large changes of a gradient, but not always those of about 10%.", "At Sr1, Sr2, Ag1 and Ag2, a coarser mesh of k-points may change the gradient by up to a quarter, or by 0.04 × 10²¹ V/m² where it is small.", "The remaining notes are on the crystal's structure and ground state.", "Another structure of this formula, one from Alexandria in space group Immm too but with its atoms arranged differently, lies 21 meV per atom below the crystal."]}, "run_times": {"this_property": ["r²SCAN single point with electric field gradients (11 atoms, 675 k-points): 16 s on 16 vCPUs (AMD EPYC).", "r²SCAN single point with electric field gradients (11 atoms, 288 k-points): 47 s on 4 vCPUs (Intel Xeon).", "r²SCAN single point (11 atoms, 288 k-points): 68 s on 4 vCPUs (Intel Xeon).", "Together these used 12 vCPU-minutes."]}}